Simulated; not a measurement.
{"property": "binding of a point defect to a dislocation", "host": "GaN", "host_structure": "wurtzite", "dislocation": "threading mixed (a+c) dislocation", "burgers_vector": "1/3⟨11-23⟩, 6.08 Å long", "line": "[0001]", "glide_plane": "{1-100}", "form": "a bonding from a further search, split or spread over 8 Å", "defect": "Ge in place of Ga", "series": ["Substitutes for Ga, and its vacancy, at the threading mixed (a+c) dislocation in GaN, by defect", "Ge in place of Ga at the dislocations of GaN, by dislocation"], "definition": "The defect's energy in the perfect crystal less that at its best place found at the core, each over the same cell without it, so that a positive value means attraction. The defect is defined by the atoms added and removed, and may take any shape. The main value has the Fermi level at the middle of each method's own gap, and on each side the charge that HSE06 makes stable there, among those found. The cores' own bands keep their filling.", "cell": "A periodic cell of 672 atoms, 10.4 Å long along the line, has two straight dislocations of opposite sign. Each lies 17 Å from the nearest other, and the cell was strained to cancel its mean stress, except along the line. One dislocation takes the defect.", "method": "Plane-wave PAW DFT in our DFT code, at 0 K, with no vibrations or spin–orbit coupling. Every run has a cutoff of 330 eV (the middle of its fade, and below the program's default for many elements) and Gaussian smearing of 0.01 eV. r²SCAN relaxed the structures, at its own lattice. The values in HSE06 and a dielectric-dependent r²SCAN hybrid (18.4% exact exchange, which is 1/ε∞ in r²SCAN) are single points on those. Each supercell's energy follows our DFT code's search for lower electronic states, magnetic ones included. The reference is a perfect supercell of 672 atoms with the same length along the line. Forces are under 0.02 eV/Å, at the k-point (¼, ¼, ¼). Charged cells have Kumagai and Oba's correction, with r²SCAN's static permittivity (a mean of 9.9), and the two cells are aligned by the potential at the atoms farthest from the cores. A charge counts only where our own test finds its carriers bound to the defect, and not spread through the cell or along a core. A carrier that only a hybrid's own relaxation would trap is missed.", "search": "At the core the learned potential PET-MAD made 64 relaxations, from unlike sites and from random leaps. At each charge of the main search another learned potential relaxed 44 starts. DFT relaxed 22 structures: the lowest of those and some sites picked for their strain or bonding, and at other charges its own lowest and some with a bond opened. The perfect crystal was searched likewise, with 3 in DFT.", "known_errors": "This kind of calculation missed its small check against measurements. In Si, r²SCAN binds neutral O 44% and neutral B 90% more strongly than measured, and neutral Au 53% more weakly, though measurements average over sites. A weaker check of sites, mostly against images of nitride alloys, passed with 9 of 10: in eight cases in GaN, AlN and diamond (four from one experiment) r²SCAN puts the solute on the observed side of the core, as its size alone would, and in GaN it picks the dislocation that gathers more Al, but not the one that gathers more Mg. Binding energies in other hosts, and the charge levels, are unchecked. In 15 repeats, a cell with 1.8 times the atoms changed r²SCAN's binding by 0.025 eV (3%) on average, and by up to 0.08 eV (20%) for a charged dopant in GaAs. In 5, a longer line changed it by 0.016 eV (1%) on average. In 29 random cases, two searches from different seeds, one twice as wide and neither with exchanges of atoms, gave main values within 0.05 eV in 25. For a vacancy and an interstitial in SiC they differed by 0.6 and 0.7 eV (19 and 66%). In 6 cases the energy at some charge differed by over 0.1 eV, so the other charges and the levels are less sure. On 67 bindings in 14 semiconductors, r²SCAN in VASP differed by 0.024 eV (2%) on average, and at most by 0.18 eV (43%), for Cu in InP. That leaves out five in which VASP ended in another spin state, and those in which it gave no value. In 58 tests of r²SCAN, PBEsol and RPBE on small cells, these settings gave forces within 0.5% of those at 600 eV with the default cores.", "charge": {"at_the_core": 1, "in_the_perfect_crystal": 1}, "binding_energy_eV": {"dielectric-dependent r²SCAN hybrid": 0.83}, "charge_levels": {"about": "Transitions between the charges that count, in eV above the perfect crystal's valence edge, so with no shallow, hydrogen-like ones. HSE06 has only the charges that r²SCAN makes stable, or nearly so, in or near its gap, at the core or in the crystal. The core's are given only within the window in which the clean core stays neutral, as judged by the clean array's bands and by opening or forming a bond to trap two carriers, with like trials of one.", "r²SCAN": {"crystal's_gap": 2.37, "in_the_perfect_crystal": "none found", "at_the_core": {"+1/−1": 1.89}}, "HSE06": {"crystal's_gap": 3.21, "in_the_perfect_crystal": "none found", "at_the_core": {"+1/−1": 2.45}}}, "structures_in_r²SCAN": {"about": "Of the main states. Atoms are given in Å from the guest, with z along the line, and at the core y normal to {1-100}. The crystal's nearest neighbours are 1.95 Å apart. A Löwdin charge depends on its basis, and suits only a comparison of the two places.", "clean_core": {"period_ang": 5.18, "in_5.18_ang_of_line": {"rings_of_3_4_5_or_7_atoms": {"4": 2}, "atoms_without_their_four_usual_neighbours": {"Ga bonded to 3 N": 2, "N bonded to 3 Ga": 2}}, "shortest_and_longest_bonds_ang": {"Ga–N": [1.84, 2.31]}, "least_and_greatest_bond_angle_deg": [81, 143]}, "at_the_core": {"ang_from_the_core's_middle": 2.2, "side": "away from the extra half-plane (stretched)", "clean_site's_Voronoi_volume_percent_over_the_crystal's": 1.9, "clean_site's_neighbours": {"N": 4}, "electron's_potential_energy_at_the_clean_site_over_the_far_atoms'_eV": 0.29, "nearest_atoms": "4 N at 1.82–1.92 Å", "ang_off_its_site": 0.12, "host_atoms_that_moved_over_0.3_bonds": 0, "Lowdin_charge_e": 1.26, "moment_added_to_the_cell_muB": 0.0, "charge_correction_eV": 0.04, "atoms": ["Ge 0.00 0.00 0.00", "N 0.28 -1.77 -0.28", "N 1.26 1.05 -0.85", "N -0.05 -0.03 1.87", "N -1.62 0.77 -0.70", "Ga 0.42 -1.91 -2.16", "Ga 1.33 1.11 2.39", "Ga -1.11 -2.86 0.45", "Ga -1.66 0.83 2.52", "Ga -3.14 -0.20 0.07", "N -0.03 -0.14 -3.21", "Ga -1.65 0.80 -2.67", "Ga -1.83 2.68 -0.32", "Ga 1.31 1.09 -2.79", "Ga 3.09 1.01 -0.39", "N -2.80 -2.07 -0.33"]}, "in_the_perfect_crystal": {"nearest_atoms": "4 N at 1.88–1.89 Å", "ang_off_its_site": 0.0, "host_atoms_that_moved_over_0.3_bonds": 0, "Lowdin_charge_e": 1.26, "moment_added_to_the_cell_muB": 0.0, "charge_correction_eV": 0.06, "atoms": ["Ge 0.00 0.00 0.00", "N 1.54 -0.89 -0.62", "N 0.00 1.77 -0.62", "N -1.54 -0.89 -0.62", "N 0.00 0.00 1.89", "Ga -1.61 -0.93 2.59", "Ga 0.00 1.86 2.59", "Ga 1.61 -0.93 2.59", "Ga 1.59 -0.92 -2.61", "Ga 0.00 1.84 -2.61", "Ga -1.59 -0.92 -2.61", "Ga 1.59 -2.78 0.01", "Ga 3.20 0.02 0.01", "Ga -1.61 2.76 0.01", "Ga 1.61 2.76 0.01", "Ga -3.20 0.02 0.01", "Ga -1.59 -2.78 0.01", "N 0.00 0.00 -3.24"]}}, "run_times": ["r²SCAN relaxation of the host alone in the dipole's cell, with a search for lower electronic states, in our DFT code (672 atoms): 1,044 s on 32 vCPUs (AMD EPYC).", "a search of a defect's sites and shapes, with the learned potential PET-MAD, 2 runs (672 atoms): 202 to 292 s each on 16 vCPUs (AMD EPYC).", "r²SCAN relaxation of the defect in the dipole's cell, with a search for lower electronic states, in our DFT code, 17 runs (672 atoms): 835 to 3,483 s each on 32 vCPUs (AMD EPYC, Intel Xeon).", "relaxations with a learned potential, and not DFT, 7 runs (672 atoms): 5 to 21 s each on one shared H100.", "r²SCAN relaxation of the defect in the dipole's cell, with a search for lower electronic states, in our DFT code, 5 runs (672 atoms): 41 to 72 s each on one H100.", "r²SCAN relaxation of the host after the guest has left, in the dipole's cell, with a search for lower electronic states, in our DFT code, 4 runs (672 atoms): 1,127 to 1,505 s each on 32 vCPUs (AMD EPYC, AMD EPYC 9755, Intel Xeon).", "HSE06 single point of the defect in the dipole's cell, with a search for lower electronic states, in our DFT code (672 atoms): 86 s on one H100.", "HSE06 single point of the host alone in the dipole's cell, with a search for lower electronic states, in our DFT code (672 atoms): 86 s on one H100.", "HSE06 single point of the defect in the dipole's cell, with a search for lower electronic states, in our DFT code (672 atoms): 88 s on one H200.", "r²SCAN relaxation of carriers that the clean core traps, in the dipole's cell, with a search for lower electronic states, in our DFT code, 10 runs (672 atoms): 954 to 6,471 s each on 32 vCPUs (AMD EPYC, Intel Xeon).", "HSE06 single point of carriers that the clean core traps, in the dipole's cell, with a search for lower electronic states, in our DFT code, which lacked memory, which ended unfinished: 1,293 s on 60 vCPUs (Intel Xeon).", "HSE06 single point of carriers that the clean core traps, in the dipole's cell, with a search for lower electronic states, in our DFT code (672 atoms): 4,823 s on 32 vCPUs (Intel Xeon).", "dielectric-dependent r²SCAN hybrid single point of the defect in the dipole's cell, with a search for lower electronic states, in our DFT code (672 atoms): 109 s on one H100.", "dielectric-dependent r²SCAN hybrid single point of the host alone in the dipole's cell, with a search for lower electronic states, in our DFT code (672 atoms): 103 s on one H200.", "r²SCAN relaxation of the host alone in the perfect supercell, with a search for lower electronic states, in our DFT code (672 atoms): 531 s on 32 vCPUs (AMD EPYC).", "r²SCAN relaxation of the defect in the perfect supercell, with a search for lower electronic states, in our DFT code, 3 runs (672 atoms): 863 to 1,218 s each on 32 vCPUs (AMD EPYC).", "HSE06 single point of the defect in the perfect supercell, with a search for lower electronic states, in our DFT code (672 atoms): 81 s on one H200.", "HSE06 single point of the host alone in the perfect supercell, with a search for lower electronic states, in our DFT code (672 atoms): 81 s on one H100.", "dielectric-dependent r²SCAN hybrid single point of the defect in the perfect supercell, with a search for lower electronic states, in our DFT code (672 atoms): 115 s on one H100.", "dielectric-dependent r²SCAN hybrid single point of the host alone in the perfect supercell, with a search for lower electronic states, in our DFT code (672 atoms): 99 s on one H200."]}